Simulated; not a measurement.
{"formula": "LaPdBi", "space_group": "F-43m", "property": "the elastic constants, and the bulk, shear and Young's moduli, in a hybrid", "method": {"name": "small strains in a hybrid, starting from the crystal as relaxed in r²SCAN0", "program": "dft", "run_in": "r²SCAN0", "as_run": ["The DFT code strained the relaxed crystal in r²SCAN0. Its stresses are corrected for a coarse k-mesh by runs of r²SCAN."], "in_general": "The crystal is strained slightly along each independent direction, in the hybrid that relaxed it and its own magnetic order. Each cell's atoms are relaxed on a coarse k-mesh, and r²SCAN's change of stress on a fine one corrects for that, except in a magnetic or correlated insulator, or where a strain nearly closes r²SCAN's gap. The moduli are Hill's means at 0 K. The DFT code relaxes the crystal and each strained cell's atoms, and gives the stresses. Our own scripts combine them and fit the constants.", "caveats": ["Those differ slightly, which adds to the error of any difference between the runs, and can by itself fail a check."]}, "notes": ["The DFT code strained the relaxed crystal in r²SCAN0. Its stresses are corrected for a coarse k-mesh by runs of r²SCAN."], "structure": {"cell": {"a": 6.899}, "sites": [["La", "4a", 0, 0, 0], ["Pd", "4c", 0.25, 0.25, 0.25], ["Bi", "4b", 0.5, 0.5, 0.5]], "relaxed_in": "r²SCAN0", "starting_structure": "a calculated one from the Materials Project"}, "values": {"bulk_modulus_in_GPa": 80, "shear_modulus_in_GPa": 39, "Young's_modulus_in_GPa": 100}, "notes_on_the_results": {"notes": ["Elastic constants in GPa (atoms relaxed under strains of about 1%): C₁₁ = 142, C₁₂ = 48.6, C₄₄ = 34.3.", "A polycrystal, by Hill's mean: bulk modulus 79.6 GPa, shear modulus 38.8 GPa, Young's modulus 100 GPa, Poisson's ratio 0.29.", "Held at the hybrid's lattice and not its own, and with its atoms relaxed, r²SCAN gives a bulk modulus of 80.0 GPa and a shear modulus of 35.8 GPa."]}, "run_times": {"this_calculation": ["r²SCAN relaxation in a fixed cell for the elastic constants (3 atoms, 15×15×15 k-mesh, 1 step): 30 s on 4 vCPUs (Intel Xeon).", "r²SCAN relaxation in a fixed cell for the elastic constants, 2 runs (3 atoms, 15×15×15 k-mesh, 5 steps): 36 to 38 s each on 16 vCPUs (AMD EPYC).", "r²SCAN0 relaxation in a fixed cell for the elastic constants, 2 runs (3 atoms, 5×5×5 k-mesh, 1 step): 10 to 24 s each on 16 vCPUs.", "r²SCAN single point for the elastic constants, 2 runs (3 atoms, 5×5×5 k-mesh): 12 s each on 4 vCPUs (Intel Xeon).", "r²SCAN single point for the elastic constants, 2 runs (3 atoms, 15×15×15 k-mesh): 74 to 76 s each on 4 vCPUs (Intel Xeon).", "Together these used 42 vCPU-minutes."]}}